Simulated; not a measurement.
{"formula": "ZrTa2Ru2", "space_group": "Cmcm", "property": "orbital make-up of the electronic states", "method": {"name": "r²SCAN, with Löwdin's projections of the states", "program": "our DFT code", "known_error": "In our tests on 61 crystals, our DFT code and VASP agreed within 0.05 eV on a centre and 1 point on a share nine times in ten, but another choice of orbitals often changes a share by 10 to 60% of itself, and typically moves a centre by 0.1 eV, or by 0.3 for an early metal's d and 0.7 for a metal's p."}, "notes": ["Our DFT code projects the states on free atoms' orbitals, made orthogonal by Löwdin's method, and our own script averages over energy, so counts and shares are approximate.", "A shell's centre is the mean energy of the middle 80% of its filled states, over all its element's atoms, and its marks are the means around their 10% and 90% points. Its count includes its share of the bonds, so a formally empty shell has one too.", "Energies are from the Fermi level, and states are counted down to −12 eV, or −17 for Zr 4d and Ta 5d. A shell may have gaps between its marks, so its centre is a mean and needn't be a level. Weight in a distant band can pull a mark far out, and the centre too.", "Densities of states are of both spins, and are converged to about 5%, except beside narrow peaks and in dips. Those at the Fermi level are averaged over about 0.1 eV, so beside a steep edge they take in its tail.", "The rest of the states lies in shells that aren't named, such as most elements' outer s, or in no orbital, as between the atoms. Most metals' empty p shells aren't projected on, so their neighbours' counts and shares take in part of that weight.", "These states are calculated without spin–orbit coupling, which would split Ta 5d."], "values": {"filled_shells": {"Zr 4d": {"electrons_per_atom": 3.0, "centre_eV": -3.05, "lower_mark_eV": -5.0, "upper_mark_eV": -1.0}, "Ta 5d": {"electrons_per_atom": 3.9, "centre_eV": -2.95, "lower_mark_eV": -5.1, "upper_mark_eV": -0.8}, "Ru 4d": {"electrons_per_atom": 7.3, "centre_eV": -3.4, "lower_mark_eV": -5.1, "upper_mark_eV": -1.8}}, "states_at_the_fermi_level_per_eV_per_atom": 0.59, "mean_states_per_eV_per_atom_in_ranges_from_the_fermi_level": {"−1.5 to 0 eV": 0.47, "−0.3 to 0 eV": 0.48, "0 to 0.3 eV": 0.86, "0 to 1.5 eV": 1.25}, "shares_at_the_fermi_level_percent": {"Ta 5d": 41, "Ru 4d": 38, "Zr 4d": 12, "the rest": 9}, "states_at_the_fermi_level_per_eV_per_atom_of_its_element": {"Zr 4d": 0.35, "Ta 5d": 0.6, "Ru 4d": 0.56}}, "structure": {"cell": {"a": 3.235, "b": 23.003, "c": 4.519}, "sites": [["Zr", "4c", 0, 0.1454, 0.25], ["Ta", "4c", 0, 0.7542, 0.25], ["Ta", "4c", 0, 0.9533, 0.25], ["Ru", "4c", 0, 0.3543, 0.25], ["Ru", "4c", 0, 0.5462, 0.25]], "relaxed_in": "r²SCAN", "starting_structure": "a calculated one from the Alexandria database"}, "ground_state": {"method": "r²SCAN", "program": "our DFT code", "energy_above_hull_meV_per_atom": 92, "magnetic_order": "none"}, "notes_on_the_results": {"notes": ["Within 1.5 eV of the Fermi level the density of states, per eV and atom and averaged over about 0.1 eV, is highest (1.56) at +0.40 eV. Within 1.5 eV of the Fermi level it is lowest (0.34) at −0.35 eV."]}, "run_times": {"this_property": ["Our DFT code, r²SCAN single point with density of states (10 atoms, 968 k-points, 6,000-point k-mesh for the density of states): 2.5 min on 16 vCPUs (Intel Xeon)."]}}